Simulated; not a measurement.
{"formula": "TaV2AuN", "space_group": "P4/mmm", "property": "Mössbauer parameters", "of": {"nucleus": "197Au"}, "method": {"name": "r²SCAN", "program": "dft", "known_error": "Those of linear gold(I) were 11 to 38% too small, and those of square-planar gold(III) up to 1.9 mm/s off, most of all where the measured one is near zero. These runs use the DFT code's usual PAW data, as the ground state did."}, "notes": ["The hyperfine field rests on the calculated magnetic order, leaves out its orbital and dipolar parts, which can be as large, and isn't given as a value. It has hardly been tested at this nucleus, and may be several times off.", "Spin–orbit coupling is left out, which can move the gradients at and beside Ta and Au. In our tests it moved some heavy elements' by next to nothing, and Bi's in Bi₂Se₃ by over half.", "The gradients are those of the magnetic state, whose order, uneven filling of the orbitals or slight distortion can give a site a gradient or an asymmetry that the structure's symmetry forbids.", "The line was fitted to shifts from −1.47 to +2.45 mm/s, so one outside that range may be further off.", "The remaining notes are on the crystal's structure and ground state.", "r²SCAN can give a metal moments that are too large, or that the real one lacks, and can choose the wrong order."], "caution": "The crystal's structure or ground state is in some doubt; see the notes after the results.", "values": {"sites": {"Au": {"isomer_shift_mm_per_s": null, "quadrupole_splitting_mm_per_s": 1.07, "Vzz_1e21_V_per_m2": 9.84, "asymmetry": 0.41, "Vzz_axis": "along c", "contact_hyperfine_field_T": null}}}, "structure": {"cell": {"a": 4.038, "c": 4.197}, "sites": [["Ta", "1a", 0, 0, 0], ["V", "2e", 0, 0.5, 0.5], ["Au", "1c", 0.5, 0.5, 0], ["N", "1b", 0, 0, 0.5]], "relaxed_in": "r²SCAN", "starting_structure": "a calculated one from the Alexandria database"}, "ground_state": {"method": "r²SCAN", "program": "dft", "energy_above_hull_meV_per_atom": 20, "magnetic_order": "antiferromagnetic"}, "notes_on_the_results": {"notes": ["The parameters are for atoms at rest. Velocities are for the γ ray of 77.3 keV. The splitting has the sign of eQVzz, for the ground level's tabulated quadrupole moment Q of +547 mb (Stone, IAEA, INDC(NDS)-0833, 2021).", "At Au the isomer shift comes out as +4.29 mm/s.", "At Au the calculation gives a contact hyperfine field of zero.", "By Löwdin's projections in the DFT code, Au's d orbitals hold 9.49 electrons, and dxy + dx²−y² − (dxz + dyz)/2 − dz² is −0.03, with z along the axis of Vzz. These counts move charge from anions to cations, so they compare only between sites with like neighbours, and to about 0.03 electron. A positive imbalance makes Vzz more positive, but uneven p orbitals, which aren't counted, often outweigh it.", "The isomer shift is against a source in Pt, from the density at the nucleus by a straight line that is fitted to the measured shifts of 12 sites. It misses those by nearly a fifth of their range, so the shift isn't given as a value.", "The remaining notes are on the crystal's structure and ground state.", "In its magnetic order, a distortion strains the crystal by up to 0.7%, which is averaged out in the structure that is given."]}, "run_times": {"this_property": ["r²SCAN single point with electric field gradients (10 atoms, 2,800 k-points, spin-polarised): 3.5 min on 16 vCPUs (Intel Xeon).", "r²SCAN single point with electric field gradients on a coarser k-mesh as a check (10 atoms, 1,408 k-points, spin-polarised): 62 s on 16 vCPUs (Intel Xeon).", "r²SCAN single point (10 atoms, 648 k-points, spin-polarised): 29 s on 16 vCPUs (AMD EPYC).", "Together these used 80 vCPU-minutes."]}}